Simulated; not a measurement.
{"formula": "C26H36N2O6P2", "space_group": "P-1", "property": "electric field gradients and quadrupole couplings", "method": {"name": "r²SCAN+rVV10", "program": "dft", "known_error": "In our tests on 74 crystals, 83 quadrupole couplings of various elements lay typically 10% from the measured ones, and within 25% four times in five, though small ones can be far off."}, "notes": ["The gradients are for atoms at rest. Vzz is the tensor's principal value of largest size. A coupling is the size of eQVzz/h, for the isotope's tabulated quadrupole moment Q (Stone, IAEA, INDC(NDS)-0833, 2021). A site's number counts its element's sites in the structure's order.", "Our tests had no ²H, and no ¹⁴N in a molecule. Where water or a CH₃, NH₃ or NH₄ group turns, a measured coupling is an average, and can be far smaller.", "The remaining notes are on the crystal's structure and ground state.", "In a crystal of molecules, the gap in r²SCAN+rVV10 was typically 35 to 45% narrower than by G₀W₀ in our tests."], "caution": "Some of these results are doubtful; see the notes after them.", "structure": {"cell": {"a": 6.182, "b": 10.415, "c": 11.441, "alpha": 64.72, "beta": 87.22, "gamma": 72.57}, "sites": [["C", "2i", 0.01, 0.1908, 0.2255], ["C", "2i", 0.0565, 0.1412, 0.1291], ["C", "2i", 0.1104, 0.0969, 0.3514], ["C", "2i", 0.1464, 0.4197, 0.6596], ["C", "2i", 0.2004, 0.2176, 0.5937], ["C", "2i", 0.2033, 0.9992, 0.1579], ["C", "2i", 0.2424, 0.1548, 0.83], ["C", "2i", 0.256, 0.9542, 0.3807], ["C", "2i", 0.2822, 0.2573, 0.6941], ["C", "2i", 0.3039, 0.9047, 0.2838], ["C", "2i", 0.3395, 0.4524, 0.0927], ["C", "2i", 0.4471, 0.3687, 0.013], ["C", "2i", 0.4638, 0.7513, 0.3164], ["H", "2i", -0.0351, 0.434, 0.6668], ["H", "2i", -0.022, 0.2127, 0.0307], ["H", "2i", 0.0163, 0.2383, 0.5932], ["H", "2i", 0.1044, 0.6985, 0.7964], ["H", "2i", 0.0722, 0.1344, 0.427], ["H", "2i", 0.0599, 0.1747, 0.8386], ["H", "2i", 0.1726, 0.492, 0.5608], ["H", "2i", 0.1738, 0.533, 0.0435], ["H", "2i", 0.2374, 0.9603, 0.0829], ["H", "2i", 0.2413, 0.2826, 0.4965], ["H", "2i", 0.2785, 0.0991, 0.6189], ["H", "2i", 0.3153, 0.1727, 0.9046], ["H", "2i", 0.319, 0.038, 0.8489], ["H", "2i", 0.3304, 0.8794, 0.4795], ["H", "2i", 0.3117, 0.3748, 0.1882], ["H", "2i", 0.3255, 0.323, 0.9913], ["H", "2i", 0.4023, 0.7242, 0.9309], ["H", "2i", 0.4457, 0.6754, 0.4157], ["P", "2i", 0.4704, 0.466, 0.7533], ["O", "2i", 0.2109, 0.4721, 0.7478], ["O", "2i", 0.397, 0.6999, 0.2269], ["O", "2i", 0.4663, 0.4183, 0.3589], ["N", "2i", 0.4896, 0.5299, 0.1088]], "relaxed_in": "r²SCAN+rVV10", "starting_structure": "a measured one from the Crystallography Open Database"}, "values": {"sites": {"C1": {"Vzz_1e21_V_per_m2": 3.06, "asymmetry": 0.07}, "C2": {"Vzz_1e21_V_per_m2": 2.83, "asymmetry": 0.24}, "C3": {"Vzz_1e21_V_per_m2": 3.1, "asymmetry": 0.07}, "C4": {"Vzz_1e21_V_per_m2": 4.98, "asymmetry": 0.16}, "C5": {"Vzz_1e21_V_per_m2": 0.95, "asymmetry": 0.53}, "C6": {"Vzz_1e21_V_per_m2": 2.85, "asymmetry": 0.08}, "C7": {"Vzz_1e21_V_per_m2": 0.61, "asymmetry": 0.12}, "C8": {"Vzz_1e21_V_per_m2": 2.92, "asymmetry": 0.13}, "C9": {"Vzz_1e21_V_per_m2": -0.39, "asymmetry": 1.0}, "C10": {"Vzz_1e21_V_per_m2": 2.53, "asymmetry": 0.49}, "C11": {"Vzz_1e21_V_per_m2": 3.0, "asymmetry": 0.41}, "C12": {"Vzz_1e21_V_per_m2": 2.94, "asymmetry": 0.31}, "C13": {"Vzz_1e21_V_per_m2": 4.89, "asymmetry": 0.16}, "H1": {"Vzz_1e21_V_per_m2": 2.63, "asymmetry": 0.09, "isotope": "2H", "quadrupole_coupling_size_MHz": 0.182, "highest_NQR_line_MHz": 0.14}, "H2": {"Vzz_1e21_V_per_m2": 2.88, "asymmetry": 0.06, "isotope": "2H", "quadrupole_coupling_size_MHz": 0.199, "highest_NQR_line_MHz": 0.152}, "H3": {"Vzz_1e21_V_per_m2": 2.79, "asymmetry": 0.04, "isotope": "2H", "quadrupole_coupling_size_MHz": 0.193, "highest_NQR_line_MHz": 0.146}, "H4": {"Vzz_1e21_V_per_m2": 2.86, "asymmetry": 0.06, "isotope": "2H", "quadrupole_coupling_size_MHz": 0.198, "highest_NQR_line_MHz": 0.151}, "H5": {"Vzz_1e21_V_per_m2": 2.9, "asymmetry": 0.06, "isotope": "2H", "quadrupole_coupling_size_MHz": 0.201, "highest_NQR_line_MHz": 0.153}, "H6": {"Vzz_1e21_V_per_m2": 2.76, "asymmetry": 0.03, "isotope": "2H", "quadrupole_coupling_size_MHz": 0.191, "highest_NQR_line_MHz": 0.145}, "H7": {"Vzz_1e21_V_per_m2": 2.62, "asymmetry": 0.07, "isotope": "2H", "quadrupole_coupling_size_MHz": 0.181, "highest_NQR_line_MHz": 0.139}, "H8": {"Vzz_1e21_V_per_m2": 2.64, "asymmetry": 0.07, "isotope": "2H", "quadrupole_coupling_size_MHz": 0.182, "highest_NQR_line_MHz": 0.14}, "H9": {"Vzz_1e21_V_per_m2": 2.9, "asymmetry": 0.05, "isotope": "2H", "quadrupole_coupling_size_MHz": 0.2, "highest_NQR_line_MHz": 0.153}, "H10": {"Vzz_1e21_V_per_m2": 2.68, "asymmetry": 0.03, "isotope": "2H", "quadrupole_coupling_size_MHz": 0.185, "highest_NQR_line_MHz": 0.14}, "H11": {"Vzz_1e21_V_per_m2": 2.79, "asymmetry": 0.04, "isotope": "2H", "quadrupole_coupling_size_MHz": 0.193, "highest_NQR_line_MHz": 0.146}, "H12": {"Vzz_1e21_V_per_m2": 2.84, "asymmetry": 0.03, "isotope": "2H", "quadrupole_coupling_size_MHz": 0.196, "highest_NQR_line_MHz": 0.148}, "H13": {"Vzz_1e21_V_per_m2": 2.79, "asymmetry": 0.04, "isotope": "2H", "quadrupole_coupling_size_MHz": 0.193, "highest_NQR_line_MHz": 0.147}, "H14": {"Vzz_1e21_V_per_m2": 2.79, "asymmetry": 0.06, "isotope": "2H", "quadrupole_coupling_size_MHz": 0.193, "highest_NQR_line_MHz": 0.148}, "H15": {"Vzz_1e21_V_per_m2": 2.68, "asymmetry": 0.05, "isotope": "2H", "quadrupole_coupling_size_MHz": 0.185, "highest_NQR_line_MHz": 0.141}, "H16": {"Vzz_1e21_V_per_m2": 2.73, "asymmetry": 0.06, "isotope": "2H", "quadrupole_coupling_size_MHz": 0.189, "highest_NQR_line_MHz": 0.144}, "H17": {"Vzz_1e21_V_per_m2": 2.63, "asymmetry": 0.06, "isotope": "2H", "quadrupole_coupling_size_MHz": 0.182, "highest_NQR_line_MHz": 0.139}, "H18": {"Vzz_1e21_V_per_m2": 2.47, "asymmetry": 0.05, "isotope": "2H", "quadrupole_coupling_size_MHz": 0.171, "highest_NQR_line_MHz": 0.13}, "P": {"Vzz_1e21_V_per_m2": -4.91, "asymmetry": 0.83}, "O1": {"Vzz_1e21_V_per_m2": 15.1, "asymmetry": 0.78, "isotope": "17O", "quadrupole_coupling_size_MHz": 9.35, "highest_NQR_line_MHz": 2.56}, "O2": {"Vzz_1e21_V_per_m2": 15.3, "asymmetry": 0.74, "isotope": "17O", "quadrupole_coupling_size_MHz": 9.49, "highest_NQR_line_MHz": 2.62}, "O3": {"Vzz_1e21_V_per_m2": 6.78, "asymmetry": 0.21, "isotope": "17O", "quadrupole_coupling_size_MHz": 4.2, "highest_NQR_line_MHz": 1.25}, "N": {"Vzz_1e21_V_per_m2": -11.0, "asymmetry": 0.1, "Vzz_axis": "at 86° to its shortest bond (to C)", "isotope": "14N", "quadrupole_coupling_size_MHz": 5.42, "highest_NQR_line_MHz": 4.21}}}, "ground_state": {"method": "r²SCAN+rVV10", "program": "dft", "energy_above_hull_meV_per_atom": 155, "magnetic_order": "none"}, "notes_on_the_results": {"notes": ["By Löwdin's projections, N's p orbital along the axis of Vzz holds 1.75 electrons, and the two across it 1.22 each on average. These counts move charge from anions to cations, so they compare only between sites with like neighbours, and to about 0.03 electron. In our tests such counts followed large changes of a gradient, but not always those of about 10%.", "Where the asymmetry is near 1, Vzz's sign and axis say little.", "The remaining notes are on the crystal's structure and ground state.", "Its volume ends 6% smaller than in the measured structure from which it began. The calculation leaves out thermal and zero-point expansion."]}, "run_times": {"this_property": ["r²SCAN+rVV10 single point with electric field gradients (72 atoms, 72 k-points): 33 s on 16 vCPUs (AMD EPYC).", "r²SCAN+rVV10 single point (72 atoms, 72 k-points): 45 s on 16 vCPUs (AMD EPYC).", "Together these used 21 vCPU-minutes."]}}